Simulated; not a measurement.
{"formula": "RbTlGa2Br8", "space_group": "R-3", "property": "electric field gradients and quadrupole couplings", "method": {"name": "r²SCAN+rVV10", "program": "dft", "known_error": "In our tests on 74 crystals, 83 quadrupole couplings of various elements lay typically 10% from the measured ones, and within 25% four times in five, though small ones can be far off."}, "notes": ["The gradients are for atoms at rest. Vzz is the tensor's principal value of largest size. A coupling is the size of eQVzz/h, for the isotope's tabulated quadrupole moment Q (Stone, IAEA, INDC(NDS)-0833, 2021). A site's number counts its element's sites in the structure's order.", "Spin–orbit coupling is left out, which can move the gradients at and beside Tl. In our tests it moved some heavy elements' by next to nothing, and Bi's in Bi₂Se₃ by over half.", "We haven't compared a gradient at Tl with measurement, so the known error doesn't cover it.", "The remaining notes are on the crystal's structure and ground state.", "Without spin–orbit coupling, the gap in r²SCAN+rVV10 of a halide of Tl or Pb is typically about 10% too narrow.", "With spin–orbit coupling a gap in r²SCAN+rVV10 is usually too narrow, so it needn't be nearer the real one than the gap without."], "structure": {"cell": {"a": 7.022, "c": 28.745}, "sites": [["Rb", "3a", 0, 0, 0], ["Tl", "3b", 0, 0, 0.5], ["Ga", "6c", 0, 0, 0.2583], ["Br", "6c", 0, 0, 0.3392], ["Br", "18f", 0.0082, 0.3991, 0.5642]], "relaxed_in": "r²SCAN+rVV10", "starting_structure": "a calculated one from the Alexandria database"}, "values": {"sites": {"Rb": {"Vzz_1e21_V_per_m2": -2.14, "asymmetry": 0.0, "isotope": "87Rb", "quadrupole_coupling_size_MHz": 6.9, "highest_NQR_line_MHz": 3.45}, "Tl": {"Vzz_1e21_V_per_m2": 0.37, "asymmetry": 0.0}, "Ga": {"Vzz_1e21_V_per_m2": -0.91, "asymmetry": 0.0, "isotope": "69Ga", "quadrupole_coupling_size_MHz": 3.76, "highest_NQR_line_MHz": 1.88}, "Br1": {"Vzz_1e21_V_per_m2": 38.3, "asymmetry": 0.0, "Vzz_axis": "along c (towards a neighbouring Ga)", "isotope": "79Br", "quadrupole_coupling_size_MHz": 286, "highest_NQR_line_MHz": 143}, "Br2": {"Vzz_1e21_V_per_m2": 35.8, "asymmetry": 0.23, "Vzz_axis": "towards a neighbouring Ga", "isotope": "79Br", "quadrupole_coupling_size_MHz": 267, "highest_NQR_line_MHz": 135}}}, "ground_state": {"method": "r²SCAN+rVV10", "program": "dft", "energy_above_hull_meV_per_atom": 13, "magnetic_order": "none"}, "notes_on_the_results": {"notes": ["By Löwdin's projections, Br1's p orbital along the axis of Vzz holds 1.55 electrons, and the two across it 1.91 each on average; Br2's p orbital along the axis of Vzz holds 1.56 electrons, and the two across it 1.89 each on average. These counts move charge from anions to cations, so they compare only between sites with like neighbours, and to about 0.03 electron. In our tests such counts followed large changes of a gradient, but not always those of about 10%."]}, "run_times": {"this_property": ["r²SCAN+rVV10 single point with electric field gradients (12 atoms, 108 k-points): 19 s on 16 vCPUs (Intel Xeon).", "r²SCAN+rVV10 single point (12 atoms, 108 k-points): 25 s on 16 vCPUs (Intel Xeon).", "Together these used 12 vCPU-minutes."]}}